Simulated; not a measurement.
{"formula": "PdSb4", "space_group": "P2_1/c", "property": "Bader charges", "method": {"name": "r²SCAN+rVV10, with Bader's analysis of the density", "program": "our DFT code", "known_error": "In our tests on over 100 crystals, our DFT code's and VASP's mean charges of an element differed by 0.01 e in the median, and by about 0.3 e at most, in perchlorates, where our DFT code's match a calculation with all the electrons."}, "notes": ["Sites are numbered by element in the order of the structure's list, and are given only where an element's atoms differ by 0.05 e or more.", "A Bader charge is not an oxidation state: in a salt it's usually smaller, and in an alloy it also counts how the atoms share the space.", "Our own script averages the atoms' charges, and gives any maximum of the density on a bond between two like atoms of a non-metal or metalloid to those atoms.", "Electrons between the atoms, as in an electride, count as an atom's unless the density has a maximum there.", "The values leave out spin–orbit coupling."], "values": {"mean_charges_e": {"Pd": -0.45, "Sb": 0.11}, "charges_of_unlike_sites_e": {"Sb1": 0.17, "Sb2": 0.06}, "mean_basin_volumes_Å3": {"Pd": 20.4, "Sb": 27.8}}, "structure": {"cell": {"a": 5.877, "b": 5.817, "c": 7.847, "beta": 101.22}, "sites": [["Pd", "2a", 0, 0, 0], ["Sb", "4e", 0.1961, 0.1871, 0.7465], ["Sb", "4e", 0.3565, 0.6826, 0.0601]], "relaxed_in": "r²SCAN+rVV10", "starting_structure": "a calculated one from the Alexandria database"}, "ground_state": {"method": "r²SCAN+rVV10", "program": "our DFT code", "energy_above_hull_meV_per_atom": 79, "magnetic_order": "none"}, "run_times": {"this_property": ["Our DFT code, r²SCAN+rVV10 single point with Bader charges (10 atoms, 350 k-points): 18 s on 16 vCPUs (AMD EPYC)."]}}